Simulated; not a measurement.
{"formula": "La2O2(O2)", "space_group": "C2/m", "property": "Seebeck coefficient against doping and temperature", "of": {"carriers": "electrons"}, "method": {"name": "Boltzmann equation at a constant relaxation time, on HSE06's bands with spin–orbit coupling, as our own script fitted them to its levels and r²SCAN's", "program": "The DFT code and BoltzTraP2 26.3.1", "known_error": "In our only tests with gaps over 1 eV in r²SCAN, on three oxides and TiCoSb, whose gaps reach 2.2 eV, it fell short of all 14 measured coefficients, typically by a third."}, "notes": ["BoltzTraP2 interpolated the bands from 474 k-points that symmetry leaves distinct, and misses further points near the edges by about 1 meV.", "Each mass is that of one parabolic band with as many electrons and the same conductivity or Seebeck coefficient.", "The values without an axis are for grains of all orientations side by side. In so low a symmetry the axes are the conductivity's principal ones, which are found anew at each doping and temperature.", "While one sign of carrier conducts, the coefficient depends on how the relaxation time changes with energy, and not on its length. The second set of values has scattering in proportion to the density of states, which in doped crystals missed measurements by more, nearly always falling short, and sometimes had the wrong sign.", "The highest power factor is sought among the dopings of 10¹⁷ to 10²¹ per cm³ that give the coefficient the carriers' own sign, and leave the Fermi level within 0.5 eV of the gap.", "Doping only moves the Fermi level in the static crystal's bands, which is crude at 10²¹ per cm³. Phonon drag and polarons are left out, and whether the crystal can be so doped or so heated isn't calculated.", "The remaining notes are on the crystal's structure and ground state.", "The gap in r²SCAN is typically 20 to 30% too narrow, by our tests."], "caution": "The crystal's structure or ground state is in some doubt; see the notes after the results.", "structure": {"cell": {"a": 6.339, "b": 4.373, "c": 6.587, "beta": 93.94}, "sites": [["La", "4i", 0.1978, 0, 0.7335], ["O", "4g", 0, 0.3312, 0], ["O", "4i", 0.1787, 0, 0.3673]], "relaxed_in": "r²SCAN", "starting_structure": "a calculated one from the Alexandria database"}, "values": {"net_doping_per_cm3": [1e+18, 1e+19, 1e+20, 1e+21], "seebeck_coefficient_microvolt_per_K": {"300 K": [-522, -326, -148, -49], "600 K": [-623, -425, -235, -92], "900 K": [-684, -486, -293, -127]}, "seebeck_coefficient_with_scattering_by_density_of_states_microvolt_per_K": {"300 K": [-465, -271, -103, -14], "600 K": [-558, -361, -174, -43], "900 K": [-614, -417, -224, -71]}, "seebeck_coefficient_by_axis_microvolt_per_K": {"best conducting": {"300 K": [-526, -330, -152, -56], "600 K": [-631, -434, -245, -104], "900 K": [-698, -500, -307, -142]}, "second": {"300 K": [-520, -324, -146, -45], "600 K": [-617, -420, -229, -81], "900 K": [-672, -474, -280, -108]}, "third": {"300 K": [-515, -319, -140, -29], "600 K": [-604, -406, -215, -60], "900 K": [-655, -457, -262, -90]}}, "conductivity_over_relaxation_time_1e18_per_ohm_m_s": {"300 K": [0.038, 0.38, 3.6, 31], "600 K": [0.035, 0.35, 3.4, 30], "900 K": [0.033, 0.33, 3.2, 29]}, "conductivity_over_relaxation_time_by_axis_1e18_per_ohm_m_s": {"best conducting": {"300 K": [0.058, 0.58, 5.7, 55], "600 K": [0.057, 0.57, 5.6, 55], "900 K": [0.056, 0.56, 5.5, 54]}, "second": {"300 K": [0.035, 0.35, 3.3, 27], "600 K": [0.032, 0.32, 3.1, 26], "900 K": [0.028, 0.28, 2.8, 23]}, "third": {"300 K": [0.02, 0.2, 1.9, 11], "600 K": [0.017, 0.17, 1.6, 10], "900 K": [0.014, 0.14, 1.4, 9.5]}}, "fermi_level_above_the_conduction_band_bottom_eV": {"300 K": [-0.09, -0.03, 0.05, 0.24], "600 K": [-0.24, -0.12, 0.01, 0.23], "900 K": [-0.42, -0.24, -0.05, 0.21]}, "conductivity_mass_in_electron_masses": {"300 K": [0.75, 0.75, 0.77, 0.9], "600 K": [0.8, 0.8, 0.82, 0.93], "900 K": [0.86, 0.86, 0.87, 0.98]}, "seebeck_mass_in_electron_masses": {"300 K": [1.2, 1.3, 1.3, 1.7], "600 K": [1.4, 1.4, 1.4, 1.6], "900 K": [1.5, 1.5, 1.5, 1.6]}, "highest_power_factor_over_relaxation_time_1e10_W_per_m_K2_s": {"300 K": 8.2, "600 K": 26, "900 K": 47}, "doping_at_that_power_factor_per_cm3": {"300 K": 2e+20, "600 K": 7e+20, "900 K": 9e+20}, "seebeck_coefficient_at_that_power_factor_microvolt_per_K": {"300 K": -120, "600 K": -108, "900 K": -136}, "gap_of_these_bands_eV": 4.51}, "ground_state": {"method": "r²SCAN", "program": "dft", "energy_above_hull_meV_per_atom": 37, "magnetic_order": "none"}, "notes_on_the_results": {"notes": ["The bands are r²SCAN's, corrected by a fit to HSE06's own levels at 68 k-points. Near the edges the fit misses a point that is left out of it by about 8 meV, on average.", "The bands have a gap of 4.51 eV, against a gap of 3.22 eV in r²SCAN with spin–orbit coupling. HSE06 places f bands only roughly, so these results would be unreliable if the narrow f bands of La lay near a band edge, which this calculation doesn't tell.", "Within 0.3 eV of their bottom, the conduction bands have minima at a point near k = (0.01, 0.53, 0) (2 valleys). Here k is in the reciprocal axes of the conventional cell. Valleys with a barrier of under 15 meV between them count as one.", "The remaining notes are on the crystal's structure and ground state.", "The crystal lies 37 meV per atom above another structure of this formula, one built by analogy with a form of NdO₂, in space group C2/m too but with its atoms arranged differently."]}, "run_times": {"this_property": ["r²SCAN+SOC single point with band energies, 5 runs (6 atoms, 108 k-points): from 8 s (bands at 54 k-points) to 14 s (bands at 151 k-points) on 16 vCPUs (AMD EPYC), summing to 57 s.", "r²SCAN+SOC single point with band energies (6 atoms, 108 k-points, bands at 20 k-points): 13 s on 4 vCPUs (AMD EPYC).", "Gaussian-process model of a hybrid's correction to the bands, 3 runs: 2 s each on 4 vCPUs (AMD EPYC), summing to 6 s.", "HSE06+SOC single point with band energies, 2 runs (6 atoms, 63 k-points, light settings): 25 s (bands at 20 k-points) and 26 s (bands at 28 k-points) on 16 vCPUs (AMD EPYC).", "BoltzTraP2, band interpolation and Boltzmann transport (6 atoms, 7 bands, 474 irreducible k-points): 12 s on 4 vCPUs (AMD EPYC).", "BoltzTraP2, band interpolation and search for valleys (6 atoms, 7 bands, 474 irreducible k-points): 8 s on 4 vCPUs (AMD EPYC).", "Together these used 31 vCPU-minutes."]}}